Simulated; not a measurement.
{"formula": "Ba3Si2N4", "space_group": "Imma", "property": "band gap", "method": {"name": "HSE06, without phonons or spin–orbit coupling", "program": "dft", "known_error": "In our tests HSE06 closed several narrow gaps, of up to 0.3 eV, and an optical one of 0.75 eV. A zero can also be false where the real crystal has a lower symmetry."}, "notes": ["The calculation keeps the crystal's symmetry, so it could miss a gap that needs orbitals or charges to order, or atoms to pair."], "values": {"band_gap_eV": 0.0}, "structure": {"cell": {"a": 5.65, "b": 16.087, "c": 7.677}, "sites": [["Ba", "4e", 0, 0.25, 0.0716], ["Ba", "8h", 0, 0.1067, 0.5658], ["Si", "8h", 0, 0.0353, 0.1388], ["N", "8g", 0.25, 0.0664, 0.25], ["N", "8h", 0, 0.0723, 0.9226]], "relaxed_in": "r²SCAN", "starting_structure": "a calculated one from the Alexandria database"}, "ground_state": {"method": "r²SCAN", "program": "dft", "energy_above_hull_meV_per_atom": 79, "band_gap_eV": 0.0, "magnetic_order": "none"}, "notes_on_the_results": {"notes": ["The valence and conduction bands overlap, by at least 0.45 eV."]}, "run_times": {"this_property": ["HSE06 single point with band energies (18 atoms, 48 k-points, bands at 5 k-points): 29 s on 16 vCPUs (AMD EPYC)."]}}